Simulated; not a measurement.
{"formula": "NbRhIrGa", "space_group": "I-4m2", "property": "Bader charges", "method": {"name": "r²SCAN, with Bader's analysis of the density", "program": "our DFT code", "known_error": "In our tests on over 100 crystals, our DFT code's and VASP's mean charges of an element differed by 0.01 e in the median, and by about 0.3 e at most, in perchlorates, where our DFT code's match a calculation with all the electrons."}, "notes": ["A Bader charge is not an oxidation state: in a salt it's usually smaller, and in an alloy it also counts how the atoms share the space.", "Our own script averages the atoms' charges, and gives any maximum of the density on a bond between two like atoms of a non-metal or metalloid to those atoms.", "Electrons between the atoms, as in an electride, count as an atom's unless the density has a maximum there.", "The values leave out spin–orbit coupling."], "values": {"mean_charges_e": {"Nb": 1.47, "Rh": -0.66, "Ir": -1.18, "Ga": 0.37}, "mean_basin_volumes_Å3": {"Nb": 12.2, "Rh": 16.2, "Ir": 19.1, "Ga": 12.0}}, "structure": {"cell": {"a": 4.014, "c": 7.38}, "sites": [["Nb", "2a", 0, 0, 0], ["Rh", "2c", 0, 0.5, 0.25], ["Ir", "2d", 0, 0.5, 0.75], ["Ga", "2b", 0, 0, 0.5]], "relaxed_in": "r²SCAN", "starting_structure": "a calculated one from the Alexandria database"}, "ground_state": {"method": "r²SCAN", "program": "our DFT code", "energy_above_hull_meV_per_atom": 11, "magnetic_order": "none"}, "run_times": {"this_property": ["Our DFT code, r²SCAN single point with Bader charges (4 atoms, 3,456 k-points): 27 s on 4 vCPUs (AMD EPYC)."]}}